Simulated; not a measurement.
{"formula": "Cr2TaS6", "space_group": "C2/m", "property": "Bader charges", "method": {"name": "r²SCAN+rVV10, with Bader's analysis of the density", "program": "our DFT code", "known_error": "In our tests on over 100 crystals, our DFT code's and VASP's mean charges of an element differed by 0.01 e in the median, and by about 0.3 e at most, in perchlorates, where our DFT code's match a calculation with all the electrons."}, "notes": ["Sites are numbered by element in the order of the structure's list, and are given only where an element's atoms differ by 0.05 e or more.", "A Bader charge is not an oxidation state: in a salt it's usually smaller, and in an alloy it also counts how the atoms share the space.", "Our own script averages the atoms' charges, and gives any maximum of the density on a bond between two like atoms of a non-metal or metalloid to those atoms.", "Electrons between the atoms, as in an electride, count as an atom's unless the density has a maximum there.", "The values leave out spin–orbit coupling.", "The remaining notes are on the crystal's structure and ground state.", "Without a U, r²SCAN+rVV10 can turn an insulating sulfide or selenide with moments into a metal, as r²SCAN did GaV₄S₈ in our tests, though most such metals had no gap in HSE06 either.", "r²SCAN+rVV10 can give a metal moments that are too large, or that the real one lacks, and can choose the wrong order."], "caution": "The crystal's structure or ground state is in some doubt; see the notes after the results.", "values": {"mean_charges_e": {"Cr": 1.37, "Ta": 2.16, "S": -0.82}, "charges_of_unlike_sites_e": {"S1": -0.83, "S2": -0.75, "S3": -0.87}, "mean_basin_volumes_Å3": {"Cr": 9.1, "Ta": 11.5, "S": 23.7}}, "structure": {"cell": {"a": 15.194, "b": 3.398, "c": 7.056, "beta": 109.12}, "sites": [["Cr", "4i", 0.3298, 0, 0.6565], ["Ta", "2a", 0, 0, 0], ["S", "4i", 0.1682, 0, 0.1008], ["S", "4i", 0.1689, 0, 0.5736], ["S", "4i", 0.4982, 0, 0.7496]], "relaxed_in": "r²SCAN+rVV10", "starting_structure": "a calculated one from the Alexandria database"}, "ground_state": {"method": "r²SCAN+rVV10", "program": "our DFT code", "energy_above_hull_meV_per_atom": 64, "magnetic_order": "antiferromagnetic"}, "notes_on_the_results": {"notes": ["The remaining notes are on the crystal's structure and ground state.", "Against the structure on which the magnetic orders were first compared, the lowest one's relaxation strains the crystal by up to 2.6% and shifts atoms by up to 0.10 Å."]}, "run_times": {"this_property": ["Our DFT code, r²SCAN+rVV10 single point with Bader charges (18 atoms, 320 k-points, spin-polarised): 52 s on 16 vCPUs (AMD EPYC)."]}}